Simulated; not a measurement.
{"fragment": "O3", "formula": "O3", "face": "Cu(111)", "about": "Part of a network of reactions for the thermal atomic layer deposition of Cu on itself. The slab was cut from the crystal at rev-vdW-DF2's lattice (a = 3.608 Å), and is 6.2 Å thick, with its lowest 50% of atoms held. In rev-vdW-DF2's tests of this slab with Cl, CO and an adatom, a finer k-mesh than the energies' moved an energy of adsorption by up to 0.02 eV (1.4%), a wider cell (where the site was the same) by 0.03 eV (2.2%), and more held layers by 0.04 eV (3.0%), where the percentages are of those energies' mean size.", "method": "Plane-wave PAW DFT. rev-vdW-DF2 made the structures and vibrations, from starts that learned potentials proposed, and r²SCAN+rVV10, optB88-vdW and RPBE are single points on those structures. optB88-vdW is close kin to rev-vdW-DF2, so their agreement shows little, and RPBE has no dispersion, so it binds large fragments too weakly. A star marks what is adsorbed. Each fragment is alone in its cell on a clean face, where a film that grows is crowded and rough. Energies are electronic, with no zero-point energy unless they say so. The slab is Cu64, with its lowest 32 atoms held, in a cell of 0.90 nm² by 22.5 Å, with a dipole correction. Its k-mesh is 2×2 shifted for structures and 4×4 shifted for energies, which are extrapolated from a Gaussian smearing of 0.2 eV. Each energy had a search for lower electronic states. rev-vdW-DF2's also tested for a magnet, and the other methods have spin only where it found one. Free molecules and solids were relaxed in rev-vdW-DF2 too, in cells and meshes of their own, and each method has one cutoff for them and the slab. Atoms count as bonded within 1.22 times the sum of their covalent radii plus 0.1 Å, and hollows of different stacking aren't told apart. Wavenumbers are with the slab held still, so by the reduced mass the stretch of a bond to one of its atoms is too low, by up to about half where that atom is much the lighter.", "search": "The learned potential PET-MAD relaxed 112 starts, which were made by bringing the free molecule down onto the face, and as that could put its centre on the slab, 48 more that were docked. It then tried 64 changes to the lowest. Another learned potential relaxed 144 more starts. DFT relaxed 2 of the proposed structures.", "known_errors": ["Against 9 binding energies of H, O and small molecules on Ru, Rh and Ir, derived from measurements, the mean absolute error was 0.33 eV (29% of the mean size) in rev-vdW-DF2, 0.49 (43%) in r²SCAN+rVV10, 0.33 (29%) in optB88-vdW and 0.29 (25%) in RPBE. In rev-vdW-DF2, all of them were too strong. RPBE's error is mostly that of NH₃ and two alkanes, which it binds too weakly or not at all. In rev-vdW-DF2, 7 differences between them of over 0.2 eV (0.61 on average) were 25% off, and 100% had the right sign. So rev-vdW-DF2 missed our pass mark (0.2 eV and 25%, with differences under 50% off and 85% right in sign). Trends between faces are barely tested. No measured case had a halogen, a precursor or a large ligand, or was on Mo or a compound.", "A random 75 early fragments were searched again, about three times as hard and from another seed. In rev-vdW-DF2 that found a state over 0.1 eV lower (3% of a mean formation energy) in 6 of them, by at most 0.8 eV. The larger ones among them had had about 50 to 65 starts on PET-MAD, where later ones have 112."], "first_starts_that_became_something_else_on_PET-MAD": {"O2* + O*": 96, "3 O*": 3}, "adsorption_energy_eV": {"reaction": "O3(g) → O3*", "rev-vdW-DF2": -2.43, "r²SCAN+rVV10": -3.0, "optB88-vdW": -2.55, "RPBE": -1.52, "range": "1.48 eV, 62% of their mean size (0.57 eV without RPBE)", "signs": "agree"}, "formation_energy_eV": {"reaction": "3 H2O(g) → O3* + 3 H2(g)", "rev-vdW-DF2": 6.16, "r²SCAN+rVV10": 6.26, "optB88-vdW": 5.97, "RPBE": 7.04, "range": "1.07 eV, 17% of their mean size (0.29 eV without RPBE)", "signs": "agree"}, "desorption": {"about": "Whole, by detailed balance with an ideal gas, assuming that every collision sticks with no barrier, on 15 sites a nm². It may react sooner. The adsorbate's atoms vibrate harmonically on a rigid slab, with imaginary modes and those under 50 cm⁻¹ raised to that, which understates the entropy of what is loosely bound.", "°C": [200, 300, 400], "rev-vdW-DF2_zero_point_change_on_adsorbing_eV": 0.01, "free_energy_of_adsorption_at_10_Pa_eV": {"rev-vdW-DF2": [-1.18, -0.93, -0.68], "r²SCAN+rVV10": [-1.75, -1.5, -1.25], "optB88-vdW": [-1.3, -1.05, -0.8], "RPBE": [-0.27, -0.02, 0.23]}, "log10_rate_constant_per_s": {"rev-vdW-DF2": [-8.5, -4.1, -1.1], "r²SCAN+rVV10": [-14.6, -9.1, -5.3], "optB88-vdW": [-9.8, -5.2, -2.0], "RPBE": [1.2, 3.9, 5.7], "range": [15.8, 13.0, 11.0], "range_without_RPBE": [6.1, 5.0, 4.2]}}, "in_rev-vdW-DF2": {"bonded": "O to 2 Cu (×2)", "bonds_to_the_slab_Å": {"O1–Cu(s)": [1.97, 2.08], "O3–Cu(s)": [1.96, 2.08]}, "own_bonds_Å": {"O1–O2": 1.44, "O2–O3": 1.44}, "bader_charge_e": -1.07, "bader_charges_e": {"O1": -0.53, "O2": -0.01, "O3": -0.53}, "work_function_eV": {"clean": 5.02, "with_it": 5.5}, "d_band_centre_of_the_bonded_atoms_when_clean_eV": -2.44, "largest_move_of_a_slab_atom_Å": 0.15, "wavenumbers_cm-1": "101 130 235 249 307 323 455 533 752", "structure_Å": "O1 0.00 0.00 1.59; O2 0.74 0.91 2.41; O3 1.49 1.83 1.58; Cu(s) -0.69 0.90 -0.01; Cu(s) 0.74 -1.29 0.12; Cu(s) 2.13 0.91 -0.03; Cu(s) 0.70 3.08 0.13"}, "doubts": ["Some of these results are doubtful; see the notes after them."], "notes_on_the_results": {"doubts": ["In DFT 1 of its 2 starts didn't stay whole, and the lowest of those became O2* + O*, so this minimum may be a high and short-lived one, whose energy is no guide to how strongly the face binds it."]}, "run_times": ["a search for a fragment's poses with the learned potential PET-MAD (67 atoms): 673 s on 16 vCPUs (AMD EPYC).", "relaxations with a learned potential, and not DFT (67 atoms): 16 s on one shared H100.", "rev-vdW-DF2 relaxation of a slab, 3 runs (64 to 67 atoms): 33 to 292 s each on 16 vCPUs (AMD EPYC, Intel Xeon).", "rev-vdW-DF2 single point on a slab, with a search for lower electronic states, 3 runs (64 to 67 atoms): 61 to 409 s each on 16 vCPUs (AMD EPYC, Intel Xeon).", "r²SCAN+rVV10 single point on a slab, with a search for lower electronic states, 2 runs (64 to 67 atoms): 156 to 244 s each on 16 vCPUs (AMD EPYC, Intel Xeon).", "optB88-vdW single point on a slab, with a search for lower electronic states, 2 runs (64 to 67 atoms): 51 to 53 s each on 16 vCPUs (AMD EPYC).", "RPBE single point on a slab, with a search for lower electronic states, 2 runs (64 to 67 atoms): 42 to 50 s each on 16 vCPUs (AMD EPYC, Intel Xeon).", "rev-vdW-DF2 force constants of an adsorbate by finite differences in the DFT code (67 atoms): 193 s on 16 vCPUs (AMD EPYC)."]}